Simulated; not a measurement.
{"material": "amorphous Sc₀.₈Ti₀.₂O₁.₆ on Si", "family": "amorphous insulators on silicon, germanium and other cubic channels", "design": {"channel": "Si", "host": "Sc", "guest": "Ti", "share": 0.2, "nitrogen": 0}, "what": "one periodic stack of amorphous Sc₀.₈Ti₀.₂O₁.₆ and Si(001), with two interfaces", "formula": "Sc36Ti9O88Si88", "method": "A stack is periodic, with two abrupt interfaces on Si(001), and has no native oxide, interlayer, hydrogen or fixed charge. The insulator has just enough extra anions to take the electrons of the faces' cut bonds. The insulator was melted and quenched between the faces by the learned potential PET-MAD, with every mass set to 25 u, under restraints that keep the channel whole, its back bonds free of anions, the anions apart and the film unpolarised. Then r²SCAN relaxed it for up to about eight steps at one k-point, with the channel's inner planes held, and lined up the two sides by the potentials at their atoms. The insulator's edges are medians over 6 cells of the glass alone, which PET-MAD quenched and r²SCAN relaxed. They are from PBE0 with 1/ε∞ of exact exchange, in one snapshot of PET-MAD's zero-point and 300 K vibrations. The channel's edges are HSE06's at r²SCAN's lattice, with the valence edge raised as spin–orbit coupling raises r²SCAN's. The code is our DFT code, but for the channel's lattice and spin–orbit shift and the glass's ε∞, which are VASP's.", "check_against_measurements": {"summary": "This method failed its check, against internal photoemission from one group on 12 channels and photoemission from seven groups on silicon. Between channels, a change in the insulator's conduction edge over the channel's valence edge was 0.68 eV off (root mean square), where 0.5 was allowed and predicting no change gives 0.70. A change of insulator was 0.69 eV off for electrons, against 0.64, and 0.87 for holes, against 0.92. Without silica, both were about twice as far off as predicting no change. Against internal photoemission, the conduction edges of insulators other than silica lay 0.5 eV too low on silicon, on average, and 0.5 eV too high on germanium. Barriers for holes were 0.7 eV too high on average, and Al₂O₃'s and HfO₂'s on silicon 0.9 to 2.3 eV too high. Nine of the alloy channels weren't compared, SiGe among them. The channel's gap, which the barrier for electrons subtracts, is unchecked, as are the density, the permittivity and the bonds.", "properties": {}}, "caveats": ["The potential feels no long-range field, and it sets where the ions near the interface end up, and so the interface's dipole. Melting eight pairs again in r²SCAN moved their mean barriers by up to 0.7 eV, and the standard errors leave that out.", "A stack has a gap if r²SCAN gives it over 0.3 eV at its one k-point. The others are averaged in, and the mean is unsound if they are the majority.", "By our own rule, a cell is partly crystallised if its cations' strongest Bragg peak is over half a perfect crystal's. Glassy ones have 0.15 to 0.4 of it, and some lie between.", "The hybrid's gaps of these glasses can miss those of real films by about 2 eV either way. Silica's is 9.9 eV against a measured 8.9 (Afanas'ev and Stesmans, 2000)."], "against_photoemission": "This very pair wasn't compared. In the check's Sc₂O₃ on Si, the insulator's conduction edge over the channel's valence edge is 0.33 eV below one group's measured value, and the barrier for holes is 0.51 eV above what follows from that group's gap of the insulator. This design may miss by another amount.", "this_stack": {"electron_barrier_ev": 1.448, "hole_barrier_ev": 2.97, "r2scan_gap_at_one_k_point_ev": 1.296}, "mean_of_all_stacks": {"electron_barrier_ev": 0.99, "hole_barrier_ev": 3.43, "percent_with_a_gap": 100.0}, "partly_crystallised": false, "strongest_bragg_peak_of_the_cations": 0.436, "mean_atom_of_the_channel_faces": {"bonds_to_insulator_anions": 2.0, "bonds_to_insulator_cations": 0.0, "bonds_along_the_face": 0.0, "share_with_under_four_bonds": 0.0}, "largest_force_left_ev_angstrom": 0.077, "quench_ps": 14.1, "structure_from_learned_potential": {"lattice_angstrom": [[10.88, 0.0, 0.0], [0.0, 10.88, 0.0], [0.0, 0.0, 30.695]], "sites_fractional": [["Si", 0.0255, 0.0248, 0.4411], ["Si", 0.2251, 0.2334, 0.4501], ["Si", 0.9786, 0.4885, 0.4448], ["Si", 0.2657, 0.7767, 0.4424], ["Si", 0.4775, 0.9842, 0.4499], ["Si", 0.7692, 0.281, 0.4439], ["Si", 0.513, 0.521, 0.4451], ["Si", 0.7216, 0.725, 0.4481], ["Si", 0.1251, 0.3776, 0.4028], ["Si", 0.3745, 0.13, 0.4045], ["Si", 0.1335, 0.8873, 0.3965], ["Si", 0.3776, 0.633, 0.4], ["Si", 0.6265, 0.3844, 0.3996], ["Si", 0.8785, 0.1353, 0.4004], ["Si", 0.6221, 0.8767, 0.4041], ["Si", 0.8719, 0.6312, 0.4013], ["Si", 0.0033, 0.2546, 0.3549], ["Si", 0.2582, 0.0089, 0.3538], ["Si", 0.0021, 0.7543, 0.3563], ["Si", 0.2514, 0.5023, 0.357], ["Si", 0.5009, 0.2524, 0.3573], ["Si", 0.7509, 0.0021, 0.3579], ["Si", 0.5032, 0.7542, 0.3552], ["Si", 0.7526, 0.5045, 0.3545], ["Si", 0.125, 0.125, 0.3101], ["Si", 0.375, 0.375, 0.3101], ["Si", 0.125, 0.625, 0.3101], ["Si", 0.375, 0.875, 0.3101], ["Si", 0.625, 0.125, 0.3101], ["Si", 0.875, 0.375, 0.3101], ["Si", 0.625, 0.625, 0.3101], ["Si", 0.875, 0.875, 0.3101], ["Si", 0.0, 0.0, 0.2658], ["Si", 0.25, 0.25, 0.2658], ["Si", 0.0, 0.5, 0.2658], ["Si", 0.25, 0.75, 0.2658], ["Si", 0.5, 0.0, 0.2658], ["Si", 0.75, 0.25, 0.2658], ["Si", 0.5, 0.5, 0.2658], ["Si", 0.75, 0.75, 0.2658], ["Si", 0.125, 0.375, 0.2215], ["Si", 0.375, 0.125, 0.2215], ["Si", 0.125, 0.875, 0.2215], ["Si", 0.375, 0.625, 0.2215], ["Si", 0.625, 0.375, 0.2215], ["Si", 0.875, 0.125, 0.2215], ["Si", 0.625, 0.875, 0.2215], ["Si", 0.875, 0.625, 0.2215], ["Si", 0.0, 0.25, 0.1772], ["Si", 0.25, 0.0, 0.1772], ["Si", 0.0, 0.75, 0.1772], ["Si", 0.25, 0.5, 0.1772], ["Si", 0.5, 0.25, 0.1772], ["Si", 0.75, 0.0, 0.1772], ["Si", 0.5, 0.75, 0.1772], ["Si", 0.75, 0.5, 0.1772], ["Si", 0.125, 0.125, 0.1329], ["Si", 0.375, 0.375, 0.1329], ["Si", 0.125, 0.625, 0.1329], ["Si", 0.375, 0.875, 0.1329], ["Si", 0.625, 0.125, 0.1329], ["Si", 0.875, 0.375, 0.1329], ["Si", 0.625, 0.625, 0.1329], ["Si", 0.875, 0.875, 0.1329], ["Si", 0.002, 0.9953, 0.0891], ["Si", 0.2515, 0.2492, 0.0846], ["Si", 0.0008, 0.4951, 0.0864], ["Si", 0.2539, 0.7484, 0.0891], ["Si", 0.4978, 0.0024, 0.0872], ["Si", 0.7552, 0.2463, 0.0882], ["Si", 0.5009, 0.4961, 0.0888], ["Si", 0.7583, 0.748, 0.0879], ["Si", 0.1163, 0.3663, 0.0386], ["Si", 0.3798, 0.1253, 0.0373], ["Si", 0.127, 0.8705, 0.0452], ["Si", 0.3762, 0.6211, 0.045], ["Si", 0.6287, 0.3711, 0.0449], ["Si", 0.8796, 0.1167, 0.044], ["Si", 0.6305, 0.8765, 0.0468], ["Si", 0.8838, 0.6244, 0.0404], ["Si", 0.0076, 0.2116, 0.992], ["Si", 0.2248, 0.0129, 0.9991], ["Si", 0.0379, 0.7243, 0.9963], ["Si", 0.2378, 0.5087, 0.0005], ["Si", 0.5406, 0.2287, 0.9951], ["Si", 0.7405, 0.0088, 0.9998], ["Si", 0.5264, 0.7318, 0.0055], ["Si", 0.7292, 0.5193, 0.0017], ["Sc", 0.6786, 0.1722, 0.65], ["Sc", 0.1476, 0.4181, 0.6188], ["Sc", 0.8252, 0.911, 0.6914], ["O", 0.7818, 0.2696, 0.7986], ["O", 0.7721, 0.0241, 0.5481], ["O", 0.2234, 0.5898, 0.6378], ["O", 0.1035, 0.0096, 0.8925], ["O", 0.6539, 0.1283, 0.9841], ["O", 0.5988, 0.3212, 0.7511], ["O", 0.5049, 0.303, 0.8528], ["O", 0.9274, 0.2228, 0.9454], ["O", 0.7327, 0.2559, 0.5866], ["O", 0.6642, 0.8594, 0.662], ["Sc", 0.2148, 0.9956, 0.6851], ["Sc", 0.0168, 0.2183, 0.6781], ["Sc", 0.9705, 0.3244, 0.8016], ["Sc", 0.4032, 0.391, 0.9111], ["O", 0.6134, 0.6233, 0.4659], ["O", 0.8974, 0.4768, 0.7667], ["O", 0.3159, 0.7771, 0.8854], ["Ti", 0.8603, 0.5858, 0.7217], ["O", 0.3358, 0.4935, 0.8567], ["Sc", 0.3939, 0.9053, 0.5385], ["O", 0.0173, 0.7887, 0.9494], ["Sc", 0.1313, 0.7008, 0.6781], ["O", 0.3995, 0.7087, 0.7937], ["O", 0.7458, 0.4065, 0.8754], ["O", 0.7151, 0.5923, 0.6236], ["Sc", 0.2682, 0.8481, 0.7682], ["O", 0.2384, 0.6717, 0.7315], ["O", 0.1518, 0.3597, 0.7987], ["O", 0.5467, 0.8197, 0.5613], ["O", 0.629, 0.6275, 0.9941], ["O", 0.5894, 0.0826, 0.7002], ["Sc", 0.4805, 0.1282, 0.752], ["Sc", 0.8915, 0.154, 0.5864], ["Ti", 0.3751, 0.5964, 0.7501], ["O", 0.1243, 0.1242, 0.4653], ["O", 0.9628, 0.941, 0.4769], ["O", 0.5734, 0.3421, 0.652], ["O", 0.3583, 0.0449, 0.6492], ["Sc", 0.7881, 0.0822, 0.8064], ["O", 0.3046, 0.4402, 0.9609], ["O", 0.8433, 0.9425, 0.8605], ["O", 0.5145, 0.5499, 0.9128], ["O", 0.8047, 0.0356, 0.6353], ["Sc", 0.6391, 0.3834, 0.8203], ["O", 0.4611, 0.7512, 0.6539], ["O", 0.9479, 0.8136, 0.6503], ["O", 0.1223, 0.8837, 0.729], ["O", 0.0526, 0.0399, 0.6543], ["Sc", 0.6323, 0.1541, 0.5378], ["Ti", 0.3666, 0.3936, 0.535], ["O", 0.0183, 0.5304, 0.4949], ["O", 0.0243, 0.0239, 0.5667], ["O", 0.87, 0.3882, 0.4607], ["O", 0.9726, 0.2756, 0.5351], ["O", 0.2599, 0.2837, 0.4995], ["O", 0.7409, 0.1531, 0.882], ["O", 0.979, 0.1416, 0.8287], ["O", 0.1903, 0.8473, 0.6402], ["O", 0.2679, 0.9328, 0.9565], ["Sc", 0.9367, 0.0846, 0.8899], ["O", 0.8666, 0.0007, 0.7523], ["O", 0.562, 0.0708, 0.6001], ["O", 0.5363, 0.2843, 0.945], ["O", 0.7432, 0.708, 0.901], ["O", 0.442, 0.4558, 0.4854], ["O", 0.4954, 0.8023, 0.9616], ["Sc", 0.2259, 0.303, 0.7366], ["Sc", 0.6291, 0.6714, 0.6743], ["Ti", 0.5106, 0.3826, 0.7057], ["O", 0.8267, 0.2516, 0.6774], ["O", 0.2613, 0.2915, 0.586], ["Sc", 0.1532, 0.8476, 0.9127], ["O", 0.3933, 0.2652, 0.7083], ["Ti", 0.7434, 0.8746, 0.9017], ["O", 0.7824, 0.7349, 0.7184], ["O", 0.0314, 0.257, 0.6136], ["O", 0.1211, 0.1145, 0.9828], ["O", 0.5993, 0.0799, 0.8022], ["O", 0.5159, 0.0303, 0.4985], ["O", 0.7933, 0.9511, 0.954], ["O", 0.7707, 0.7651, 0.4956], ["O", 0.7315, 0.4971, 0.7051], ["O", 0.3348, 0.1955, 0.7945], ["O", 0.2933, 0.7649, 0.5592], ["Sc", 0.0488, 0.0395, 0.7659], ["O", 0.2604, 0.2731, 0.876], ["O", 0.7872, 0.7786, 0.5775], ["Sc", 0.7449, 0.287, 0.926], ["Ti", 0.9221, 0.4343, 0.5354], ["O", 0.1871, 0.7118, 0.4794], ["Sc", 0.7926, 0.3307, 0.7336], ["Sc", 0.8918, 0.8843, 0.5308], ["O", 0.2648, 0.5124, 0.5559], ["Sc", 0.8951, 0.6573, 0.6122], ["O", 0.3813, 0.9545, 0.7315], ["Sc", 0.1462, 0.1767, 0.5498], ["Sc", 0.3925, 0.1592, 0.6007], ["Sc", 0.4221, 0.8987, 0.9159], ["Sc", 0.2333, 0.0957, 0.8521], ["O", 0.6073, 0.5648, 0.8374], ["O", 0.7547, 0.4653, 0.9531], ["O", 0.1595, 0.1332, 0.7238], ["O", 0.1854, 0.9698, 0.8062], ["Sc", 0.4299, 0.6409, 0.857], ["O", 0.1447, 0.3588, 0.682], ["O", 0.388, 0.0514, 0.8797], ["Ti", 0.3039, 0.346, 0.8252], ["O", 0.7021, 0.2283, 0.4859], ["O", 0.4954, 0.2952, 0.5587], ["O", 0.767, 0.4961, 0.5456], ["Ti", 0.6734, 0.5555, 0.8955], ["Sc", 0.6385, 0.4246, 0.5935], ["Sc", 0.3754, 0.6602, 0.6042], ["O", 0.0221, 0.7737, 0.5686], ["O", 0.3564, 0.4402, 0.7665], ["Sc", 0.6563, 0.6723, 0.5473], ["O", 0.0043, 0.5148, 0.5814], ["O", 0.9738, 0.5915, 0.6766], ["Sc", 0.4884, 0.9357, 0.6745], ["O", 0.5935, 0.9311, 0.8883], ["O", 0.9715, 0.2469, 0.7455], ["O", 0.4915, 0.5579, 0.7073], ["O", 0.1415, 0.6178, 0.9851], ["O", 0.3697, 0.8757, 0.4663], ["Sc", 0.6825, 0.9229, 0.5971], ["Ti", 0.0531, 0.9076, 0.6148], ["Sc", 0.5541, 0.118, 0.8632], ["O", 0.513, 0.5528, 0.5733], ["O", 0.2985, 0.0593, 0.5574], ["Sc", 0.1478, 0.656, 0.5384]]}, "structure_after_r2scan": {"lattice_angstrom": [[10.88, 0.0, 0.0], [0.0, 10.88, 0.0], [0.0, 0.0, 30.695]], "sites_fractional": [["Si", 0.0212, 0.0215, 0.4401], ["Si", 0.2243, 0.2315, 0.4482], ["Si", 0.9724, 0.4829, 0.4442], ["Si", 0.2585, 0.7691, 0.4409], ["Si", 0.4707, 0.9766, 0.4485], ["Si", 0.7628, 0.2757, 0.4442], ["Si", 0.5111, 0.5197, 0.442], ["Si", 0.7187, 0.7218, 0.4464], ["Si", 0.1218, 0.3757, 0.4025], ["Si", 0.3716, 0.1261, 0.4037], ["Si", 0.1289, 0.8839, 0.3961], ["Si", 0.3733, 0.6301, 0.3986], ["Si", 0.6244, 0.3803, 0.399], ["Si", 0.874, 0.1328, 0.4007], ["Si", 0.6192, 0.8745, 0.4036], ["Si", 0.8693, 0.6277, 0.4009], ["Si", 0.0001, 0.2519, 0.3548], ["Si", 0.2551, 0.0054, 0.3535], ["Si", 0.9994, 0.7515, 0.3556], ["Si", 0.2485, 0.4993, 0.356], ["Si", 0.4988, 0.2495, 0.3565], ["Si", 0.7489, 0.0001, 0.3573], ["Si", 0.501, 0.7522, 0.3546], ["Si", 0.7506, 0.5015, 0.354], ["Si", 0.125, 0.125, 0.3101], ["Si", 0.375, 0.375, 0.3101], ["Si", 0.125, 0.625, 0.3101], ["Si", 0.375, 0.875, 0.3101], ["Si", 0.625, 0.125, 0.3101], ["Si", 0.875, 0.375, 0.3101], ["Si", 0.625, 0.625, 0.3101], ["Si", 0.875, 0.875, 0.3101], ["Si", 0.0, 0.0, 0.2658], ["Si", 0.25, 0.25, 0.2658], ["Si", 0.0, 0.5, 0.2658], ["Si", 0.25, 0.75, 0.2658], ["Si", 0.5, 0.0, 0.2658], ["Si", 0.75, 0.25, 0.2658], ["Si", 0.5, 0.5, 0.2658], ["Si", 0.75, 0.75, 0.2658], ["Si", 0.125, 0.375, 0.2215], ["Si", 0.375, 0.125, 0.2215], ["Si", 0.125, 0.875, 0.2215], ["Si", 0.375, 0.625, 0.2215], ["Si", 0.625, 0.375, 0.2215], ["Si", 0.875, 0.125, 0.2215], ["Si", 0.625, 0.875, 0.2215], ["Si", 0.875, 0.625, 0.2215], ["Si", 0.0, 0.25, 0.1772], ["Si", 0.25, 0.0, 0.1772], ["Si", 0.0, 0.75, 0.1772], ["Si", 0.25, 0.5, 0.1772], ["Si", 0.5, 0.25, 0.1772], ["Si", 0.75, 0.0, 0.1772], ["Si", 0.5, 0.75, 0.1772], ["Si", 0.75, 0.5, 0.1772], ["Si", 0.125, 0.125, 0.1329], ["Si", 0.375, 0.375, 0.1329], ["Si", 0.125, 0.625, 0.1329], ["Si", 0.375, 0.875, 0.1329], ["Si", 0.625, 0.125, 0.1329], ["Si", 0.875, 0.375, 0.1329], ["Si", 0.625, 0.625, 0.1329], ["Si", 0.875, 0.875, 0.1329], ["Si", 0.0019, 0.9948, 0.0891], ["Si", 0.2497, 0.2495, 0.0846], ["Si", 0.0002, 0.4956, 0.0863], ["Si", 0.2541, 0.7478, 0.0889], ["Si", 0.4976, 0.0024, 0.0874], ["Si", 0.7542, 0.2461, 0.0882], ["Si", 0.5, 0.4965, 0.0886], ["Si", 0.7577, 0.7481, 0.0879], ["Si", 0.1136, 0.3652, 0.0383], ["Si", 0.3772, 0.124, 0.0372], ["Si", 0.126, 0.8695, 0.0451], ["Si", 0.374, 0.6191, 0.0442], ["Si", 0.627, 0.3701, 0.0447], ["Si", 0.8767, 0.1145, 0.0439], ["Si", 0.628, 0.8752, 0.0469], ["Si", 0.8819, 0.6241, 0.0399], ["Si", 0.0034, 0.2098, 0.9921], ["Si", 0.221, 0.0126, 0.999], ["Si", 0.0362, 0.7245, 0.9964], ["Si", 0.234, 0.5078, 0.0001], ["Si", 0.5372, 0.2276, 0.9956], ["Si", 0.7367, 0.0078, 0.9998], ["Si", 0.5246, 0.7302, 0.0056], ["Si", 0.7269, 0.518, 0.0014], ["Sc", 0.6565, 0.1622, 0.6502], ["Sc", 0.1243, 0.3965, 0.6175], ["Sc", 0.801, 0.9117, 0.6894], ["O", 0.7761, 0.2705, 0.7955], ["O", 0.7587, 0.016, 0.5468], ["O", 0.2093, 0.5748, 0.6359], ["O", 0.0959, 0.0102, 0.8912], ["O", 0.6512, 0.1282, 0.9838], ["O", 0.5884, 0.3294, 0.7503], ["O", 0.4977, 0.2994, 0.851], ["O", 0.9222, 0.2211, 0.9453], ["O", 0.7115, 0.2436, 0.5874], ["O", 0.6459, 0.8484, 0.6579], ["Sc", 0.1956, 0.9909, 0.6866], ["Sc", 0.9917, 0.2111, 0.6808], ["Sc", 0.9582, 0.3367, 0.7995], ["Sc", 0.3969, 0.3862, 0.9106], ["O", 0.6102, 0.6205, 0.4641], ["O", 0.8698, 0.4975, 0.7717], ["O", 0.3127, 0.7752, 0.886], ["Ti", 0.8495, 0.5957, 0.723], ["O", 0.3318, 0.4878, 0.8546], ["Sc", 0.3862, 0.8873, 0.5361], ["O", 0.0147, 0.7893, 0.9492], ["Sc", 0.1301, 0.6882, 0.6776], ["O", 0.3937, 0.6991, 0.7938], ["O", 0.7391, 0.4038, 0.8749], ["O", 0.6912, 0.587, 0.6177], ["Sc", 0.2637, 0.8324, 0.7685], ["O", 0.2364, 0.6606, 0.7308], ["O", 0.1432, 0.3557, 0.7995], ["O", 0.5385, 0.8004, 0.5582], ["O", 0.6277, 0.6269, 0.9935], ["O", 0.5728, 0.0614, 0.699], ["Sc", 0.4644, 0.1053, 0.7509], ["Sc", 0.8782, 0.1518, 0.5863], ["Ti", 0.3709, 0.5853, 0.7504], ["O", 0.1212, 0.1219, 0.4643], ["O", 0.9613, 0.9406, 0.4776], ["O", 0.5548, 0.3358, 0.6537], ["O", 0.3359, 0.0373, 0.6484], ["Sc", 0.7806, 0.0838, 0.8044], ["O", 0.2969, 0.4401, 0.9592], ["O", 0.8375, 0.9434, 0.8596], ["O", 0.5087, 0.546, 0.9125], ["O", 0.7852, 0.0301, 0.6337], ["Sc", 0.6338, 0.3827, 0.8201], ["O", 0.4442, 0.7358, 0.6506], ["O", 0.9237, 0.8189, 0.6475], ["O", 0.1125, 0.8681, 0.7307], ["O", 0.0405, 0.0396, 0.6533], ["Sc", 0.6174, 0.1428, 0.5363], ["Ti", 0.3731, 0.4005, 0.5335], ["O", 0.0093, 0.526, 0.4945], ["O", 0.0112, 0.02, 0.5666], ["O", 0.8653, 0.3819, 0.4613], ["O", 0.9664, 0.2684, 0.5368], ["O", 0.2612, 0.2785, 0.4974], ["O", 0.7344, 0.1553, 0.8805], ["O", 0.9689, 0.1402, 0.8248], ["O", 0.174, 0.8413, 0.642], ["O", 0.2631, 0.9347, 0.9555], ["Sc", 0.931, 0.0867, 0.8877], ["O", 0.858, 0.9988, 0.7513], ["O", 0.5398, 0.0513, 0.599], ["O", 0.5302, 0.2812, 0.9449], ["O", 0.7376, 0.7066, 0.8993], ["O", 0.4402, 0.4538, 0.4823], ["O", 0.4934, 0.8003, 0.9615], ["Sc", 0.205, 0.2879, 0.7374], ["Sc", 0.6161, 0.6625, 0.6716], ["Ti", 0.4841, 0.3694, 0.7076], ["O", 0.797, 0.2262, 0.6844], ["O", 0.2214, 0.2589, 0.5861], ["Sc", 0.1489, 0.8485, 0.9123], ["O", 0.3788, 0.2395, 0.7115], ["Ti", 0.7386, 0.8735, 0.901], ["O", 0.7634, 0.739, 0.7177], ["O", 0.9752, 0.2767, 0.6213], ["O", 0.1175, 0.1137, 0.9823], ["O", 0.5912, 0.0771, 0.8009], ["O", 0.5087, 0.0189, 0.4977], ["O", 0.7866, 0.9501, 0.9533], ["O", 0.7683, 0.7582, 0.4945], ["O", 0.7334, 0.5029, 0.6995], ["O", 0.321, 0.1826, 0.7956], ["O", 0.2829, 0.75, 0.5588], ["Sc", 0.0395, 0.0062, 0.7702], ["O", 0.2549, 0.2685, 0.8758], ["O", 0.7785, 0.7692, 0.5752], ["Sc", 0.7392, 0.2848, 0.9268], ["Ti", 0.9115, 0.4267, 0.5343], ["O", 0.1811, 0.7048, 0.4787], ["Sc", 0.7773, 0.341, 0.7316], ["Sc", 0.8841, 0.8802, 0.53], ["O", 0.2493, 0.4967, 0.5547], ["Sc", 0.8869, 0.6559, 0.6112], ["O", 0.367, 0.9422, 0.7299], ["Sc", 0.1409, 0.1562, 0.5391], ["Sc", 0.3672, 0.1437, 0.5972], ["Sc", 0.4186, 0.8972, 0.9166], ["Sc", 0.231, 0.0898, 0.8512], ["O", 0.5991, 0.5622, 0.8374], ["O", 0.7498, 0.4643, 0.9522], ["O", 0.1276, 0.1187, 0.7296], ["O", 0.1826, 0.9479, 0.809], ["Sc", 0.4247, 0.6368, 0.8581], ["O", 0.146, 0.3339, 0.6788], ["O", 0.3838, 0.0494, 0.8798], ["Ti", 0.297, 0.3384, 0.825], ["O", 0.6943, 0.2239, 0.4864], ["O", 0.4749, 0.2783, 0.5588], ["O", 0.7538, 0.4804, 0.544], ["Ti", 0.6682, 0.5529, 0.8951], ["Sc", 0.6244, 0.4118, 0.5936], ["Sc", 0.3596, 0.6395, 0.6021], ["O", 0.0132, 0.7678, 0.5692], ["O", 0.3466, 0.4253, 0.7619], ["Sc", 0.6536, 0.6599, 0.545], ["O", 0.9893, 0.5136, 0.5796], ["O", 0.9653, 0.5993, 0.6779], ["Sc", 0.4683, 0.9236, 0.6695], ["O", 0.5889, 0.9298, 0.8874], ["O", 0.9663, 0.2967, 0.7396], ["O", 0.4844, 0.5501, 0.7074], ["O", 0.1393, 0.6182, 0.9845], ["O", 0.3636, 0.8674, 0.4645], ["Sc", 0.6683, 0.9126, 0.5943], ["Ti", 0.0392, 0.9039, 0.6148], ["Sc", 0.5488, 0.1156, 0.8624], ["O", 0.4887, 0.5227, 0.568], ["O", 0.2861, 0.0394, 0.5522], ["Sc", 0.1353, 0.645, 0.5372]]}, "definitions": "The barrier for holes is the channel's valence edge less the insulator's, and that for electrons is the insulator's conduction edge less the channel's. By our own rule, the glass's valence edge passes over one filled level for every 20 anions, which in oxides usually puts it 0.2 to 0.7 eV under the highest, and with nitrogen can put it further. Its conduction edge passes over up to as many empty levels that are spread over fewer than ten atoms.", "run_times": ["r²SCAN and HSE06 on the channel's crystal in our DFT code (8 atoms): 26 s on 16 vCPUs (Intel Xeon).", "melt, quench and vibrations of the glass with PET-MAD, 6 runs (104 atoms): 1,713 to 5,032 s each on 4 vCPUs (AMD EPYC).", "r²SCAN relaxation of the glass in our DFT code, 6 runs (104 atoms): 136 to 363 s each on 16 vCPUs (AMD EPYC).", "levels of the glass in our DFT code, once with HSE06 and twice with dielectric-dependent PBE0, 6 runs (104 atoms): 237 to 515 s each on 16 vCPUs (AMD EPYC, Intel Xeon).", "melt and quench of the insulator on the channel with PET-MAD, 10 runs (221 atoms): 498 to 1,504 s each on 16 vCPUs (AMD EPYC, Intel Xeon).", "r²SCAN relaxation of the stack in our DFT code, 10 runs (221 atoms): 108 to 782 s each on 16 vCPUs (AMD EPYC, Intel Xeon)."]}